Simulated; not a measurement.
{"formula": "Ti3Zn2Al2", "space_group": "Cmmm", "property": "relaxed structure and formation energy", "method": {"name": "r²SCAN", "program": "dft", "known_error": "On alloys and other crystals with few anions or none in our tests, it missed measured formation enthalpies by 0.05 eV per atom and volumes by 1.5% on average. Its competing phases and elements may have used any of our builds. Put on one zero, their energies agreed within 0.13 meV per atom in nine of ten, but about one magnetic run in fifty ended in another state."}, "notes": ["A learned potential took the relaxation's first steps, and DFT finished it. No distortion of lower symmetry was looked for, except any that an order of spins or orbitals brings, so the crystal may be unstable against one.", "The hull is built from a list of measured and predicted phases of these elements, in the same method. Most of those were relaxed by a learned potential and then loosely by DFT, which in a few left the potential's cell as it was.", "In our tests the cohesive energies of 22 transition metals missed by 0.4 eV per atom on average, and a compound carries its elements' errors in proportion.", "The states at the Fermi level are averaged over about 0.1 eV.", "A label such as Ti1 counts that element's sites, in the structure's order.", "The formation energy is relative to ω-Ti (lower in r²SCAN than its usual form), hcp Zn and fcc Al.", "Our list of phases has no other structure of this formula, so none was compared.", "r²SCAN can give a metal moments that are too large, or that the real one lacks, and can choose the wrong order."], "caution": "Some of these results are doubtful; see the notes after them.", "structure": {"cell": {"a": 4.156, "b": 18.433, "c": 2.841}, "sites": [["Ti", "2a", 0, 0, 0], ["Ti", "4i", 0, 0.1512, 0], ["Zn", "4j", 0, 0.2847, 0.5], ["Al", "4j", 0, 0.4241, 0.5]], "relaxed_in": "r²SCAN", "before_relaxation": {"source": "a calculated one from the Alexandria database", "space_group": "Cmmm", "cell": {"a": 4.174, "b": 18.572, "c": 2.847}, "sites": [["Ti", "2a", 0, 0, 0], ["Ti", "4i", 0, 0.1504, 0], ["Zn", "4j", 0, 0.2851, 0.5], ["Al", "4j", 0, 0.425, 0.5]]}}, "values": {"formation_energy_eV_per_atom": -0.365, "energy_above_hull_meV_per_atom": 13, "cohesive_energy_eV_per_atom": 3.82, "band_gap_eV": 0.0, "states_at_fermi_level_per_eV_per_atom": 0.52, "unenhanced_sommerfeld_coefficient_mJ_per_K2_per_mol_of_atoms": 1.23, "density_g_per_cm3": 5.01, "volume_Å3_per_atom": 15.54, "magnetic_order": "antiferromagnetic", "kind_of_order_is_decided_in_this_method": false, "net_moment_μB_per_formula_unit": 0.0, "dimensions_of_bonding": 3, "is_polar": false, "nearest_neighbours_Å": {"Zn–Zn": 2.44, "Zn–Al": 2.57, "Ti–Zn": 2.78, "Ti–Ti": 2.79}, "neighbours": {"Ti1": "4 Ti (2 at 2.79 and 2 at 2.84 Å) and 8 Al at 2.88 Å [cuboctahedron]", "Ti2": "6 Zn (4 at 2.78 and 2 at 2.84 Å), 3 Ti (1 at 2.79 and 2 at 2.84 Å) and 4 Al at 2.87 Å", "Zn": "4 Zn (2 at 2.44 and 2 at 2.84 Å), 1 Al at 2.57 Å and 6 Ti (4 at 2.78 and 2 at 2.84 Å)", "Al": "1 Zn at 2.57 Å, 3 Al (1 at 2.80 and 2 at 2.84 Å) and 8 Ti (4 at 2.87 and 4 at 2.88 Å) [cuboctahedron]"}, "lowest_mixture_of_other_formulas": [{"formula": "TiAl", "space_group": "P4/mmm", "share_of_atoms": 0.571, "formation_energy_eV_per_atom": -0.444, "structure_is_from": "the Materials Project"}, {"formula": "TiZn2", "space_group": "P6_3/mmc", "share_of_atoms": 0.429, "formation_energy_eV_per_atom": -0.29, "structure_is_from": "the Materials Project"}], "energy_above_that_mixture_meV_per_atom": 13}, "notes_on_the_results": {"notes": ["The relaxed crystal is itself among the listed phases, one from Alexandria.", "The magnetic order is undecided, since the lowest states are too close to rank with confidence."]}, "run_times": {"relaxation_and_ground_state": ["The learned potential PET-MAD, first guess at the structure, which DFT may not use (7 atoms): 10 s on 4 vCPUs (AMD EPYC).", "r²SCAN single point, 15 runs: from 5 s (7 atoms, 84 k-points, spin-polarised) to 2.2 min (28 atoms, 144 k-points, spin-polarised, light settings) on 4 vCPUs, summing to 10 min.", "r²SCAN single point (14 atoms, 140 k-points, spin-polarised, light settings): 8 s on 16 vCPUs (AMD EPYC).", "r²SCAN single point (28 atoms, 98 k-points, spin-polarised, light settings): 4 s on one H100 GPU.", "r²SCAN relaxation (7 atoms, 378 k-points, spin-polarised, 5 steps): 16 s on 16 vCPUs (Intel Xeon).", "r²SCAN relaxation (14 atoms, 440 k-points, spin-polarised, 4 steps): 5 s on one H100 GPU.", "r²SCAN single point, 2 runs (14 atoms, spin-polarised, light settings): 45 s (162 k-points) and 86 s (160 k-points) on 4 vCPUs (Intel Xeon).", "r²SCAN single point (14 atoms, 196 k-points, spin-polarised, light settings): 10 s on 16 vCPUs (AMD EPYC).", "r²SCAN single point with band energies (14 atoms, 440 k-points, bands at 297 k-points, spin-polarised): 4 s on one H100 GPU.", "Together these used 59 vCPU-minutes and 12 s of an H100."]}}